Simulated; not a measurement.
{"formula": "La3Pd7As4", "space_group": "C2/m", "property": "orbital make-up of the electronic states", "method": {"name": "r²SCAN, with Löwdin's projections of the states", "program": "our DFT code", "known_error": "In our tests on 61 crystals, our DFT code and VASP agreed within 0.05 eV on a centre and 1 point on a share nine times in ten, but another choice of orbitals often changes a share by 10 to 60% of itself, and typically moves a centre by 0.1 eV, or by 0.3 for an early metal's d and 0.7 for a metal's p."}, "notes": ["Our DFT code projects the states on free atoms' orbitals, made orthogonal by Löwdin's method, and our own script averages over energy, so counts and shares are approximate.", "A shell's centre is the mean energy of the middle 80% of its filled states, over all its element's atoms, and its marks are the means around their 10% and 90% points. Its count includes its share of the bonds, so a formally empty shell has one too.", "Energies are from the Fermi level, and states are counted down to −12 eV, or −17 for La 5d, As 4s and As 4p. A shell may have gaps between its marks, so its centre is a mean and needn't be a level. Weight in a distant band can pull a mark far out, and the centre too.", "Densities of states are of both spins, and are converged to about 5%, except beside narrow peaks and in dips. Those at the Fermi level are averaged over about 0.1 eV, so beside a steep edge they take in its tail.", "The rest of the states lies in shells that aren't named, such as most elements' outer s, or in no orbital, as between the atoms. Most metals' empty p shells aren't projected on, so their neighbours' counts and shares take in part of that weight.", "The d shell of La is wide enough to take in part of the neighbours' states, so its weight in the filled states and at the Fermi level can be too high.", "The f shell of La is empty in the free atom, so its count is mixed in from other states, and its weight in the filled states and at the Fermi level depends much on the projection."], "caution": "The crystal's structure or ground state is in some doubt; see the notes after the results.", "values": {"filled_shells": {"La 5d": {"electrons_per_atom": 2.0, "centre_eV": -2.94, "lower_mark_eV": null, "upper_mark_eV": -0.6}, "La 4f": {"electrons_per_atom": 0.2, "centre_eV": -2.04, "lower_mark_eV": -4.8, "upper_mark_eV": -0.4}, "Pd 4d": {"electrons_per_atom": 9.3, "centre_eV": -3.07, "lower_mark_eV": -4.8, "upper_mark_eV": -1.4}, "As 4s": {"electrons_per_atom": 1.5, "centre_eV": -11.39, "lower_mark_eV": -11.9, "upper_mark_eV": -6.7}, "As 4p": {"electrons_per_atom": 3.6, "centre_eV": -3.42, "lower_mark_eV": -5.6, "upper_mark_eV": -0.6}}, "states_at_the_fermi_level_per_eV_per_atom": 0.3, "mean_states_per_eV_per_atom_in_ranges_from_the_fermi_level": {"−1.5 to 0 eV": 0.62, "−0.3 to 0 eV": 0.39, "0 to 0.3 eV": 0.32, "0 to 1.5 eV": 0.36}, "shares_at_the_fermi_level_percent": {"Pd 4d": 42, "As 4p": 31, "La 5d": 14, "La 4f": 3, "As 4s": 1, "the rest": 8}, "states_at_the_fermi_level_per_eV_per_atom_of_its_element": {"La 5d": 0.2, "La 4f": 0.04, "Pd 4d": 0.25, "As 4s": 0.015, "As 4p": 0.33}}, "structure": {"cell": {"a": 16.199, "b": 4.242, "c": 9.377, "beta": 121.7}, "sites": [["La", "2a", 0, 0, 0], ["La", "4i", 0.3163, 0, 0.3573], ["Pd", "2c", 0, 0, 0.5], ["Pd", "4i", 0.1129, 0, 0.3576], ["Pd", "4i", 0.2995, 0, 0.9613], ["Pd", "4i", 0.5144, 0, 0.7327], ["As", "4i", 0.1176, 0, 0.8185], ["As", "4i", 0.3437, 0, 0.7325]], "relaxed_in": "r²SCAN", "starting_structure": "a calculated one from the Alexandria database"}, "ground_state": {"method": "r²SCAN", "program": "our DFT code", "energy_above_hull_meV_per_atom": 18, "magnetic_order": "none"}, "notes_on_the_results": {"notes": ["Part of La 5d lies far down, among the s bands, which pull its lower mark down to −7.8 eV, so that isn't given as a value.", "Within 1.5 eV of the Fermi level the density of states, per eV and atom and averaged over about 0.1 eV, is highest (0.80) at the lower end of that range. Within 1.5 eV of the Fermi level it is lowest (0.26) at +0.35 eV.", "The remaining notes are on the crystal's structure and ground state.", "The crystal's relaxation moved far from the starting structure."]}, "run_times": {"this_property": ["Our DFT code, r²SCAN single point with density of states (14 atoms, 9×9×9 k-mesh, 17×17×17 k-mesh for the density of states): 4.5 min on 16 vCPUs (AMD EPYC)."]}}